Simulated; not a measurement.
{"material": "AlN with Zn on 4.17% of the cation sites and V on 2.08% of the cation sites, stress-free", "series": ["AlN with 2 X on cation sites and 1 V on cation sites, in a cell of 48 formula units, stress-free: the element X changes", "AlN with 2 Zn on cation sites and 1 X on cation sites, in a cell of 48 formula units, stress-free: the element X changes", "AlN with 2n Zn on cation sites and n V on cation sites, in a cell of 48 formula units, stress-free: the number n changes"], "method": "Plane-wave PAW DFT in our DFT code, with static nuclei, in a neutral periodic cell of 48 formula units, Al45Zn2VN48. Structures were searched with the learned potential PET-MAD, which also proposed the steps, and relaxed on r²SCAN+rVV10's forces at the k-point (¼, ¼, ¼). Values in r²SCAN, PBEsol and LDA are each relaxed again in that functional, on its own lattice, and HSE06's are single points on the r²SCAN+rVV10 structures. Energies, gaps and charges are taken on four k-points that include Γ, after a search for lower electronic states, which also tries spin in the main method, and in the others if the gap is narrow. A gap is between the last filled and the first empty level there, a defect's included. The smooth cutoff is centred at 570 eV, or 510 eV in HSE06. The cell's size and c/a are free, and it keeps its hexagonal shape. The cations are in one fixed quasi-random arrangement. Coordinations are Hoppe's effective ones, with their weighted bond lengths. The dopants' and vacancies' sites aren't searched again in the reversed state, so it can differ in energy. Uniform reversal is a climbing elastic band on which the columns of atoms along c are held in step. The atoms are otherwise free. A barrier is its top over the starting state. That top wasn't tested for a second unstable direction, so a lower way may lie beside it. The polarisation is half the charge that a reversal moves along c, by Berry phases. Those phases, and the images' and the reversed state's energies, are at (¼, ¼, ¼). The steepest slope is the field along c at which the band's own path would run downhill throughout. Nothing is relaxed in a field, so it only estimates the intrinsic coercive field. Real films switch by nuclei and moving walls, at lower fields. The free path holds no atoms, and its barrier depends on the cell's size. It was searched with PET-MAD, on which its way between the saddles rests. The other methods have only the saddle that is highest in the main one.", "known_errors": ["The checks against measurements give mean differences, for r²SCAN+rVV10 unless another method is named. Our marks were set beforehand. A value's is in brackets, and changes between compositions or stresses have to be within 50% of their size, with 80% going the right way.", "The polarisation, against the remanent one of AlScN, AlBN, AlYN, AlGdN, GaScN and ZnMgO films: 7% off on 15 values (mark 10%); the changes are 37% off; 6 of 6 go the right way. This met our marks.", "The steepest slope of a uniform reversal's energy against its polarisation, in stress-free cells, against alloy films' coercive fields: 4.0 times as large on 9 values (mark 50%). This missed our marks. In clamped AlScN it's 6 times. Films switch by nuclei and moving walls.", "That slope's relative changes, against those of coercive fields: the changes are 39% off; 12 of 14 go the right way. This met our marks.", "Barriers have no measured values. Other dopants weren't checked, nor the effects of vacancies.", "VASP's r²SCAN+rVV10 differs by 1% on 6 barriers (of 228 meV per formula unit on average).", "In undoped crystals, on 24 barriers (of 409 meV per formula unit on average), the differences from the RPA are 3% for r²SCAN+rVV10, 4% for r²SCAN, 8% for PBEsol, 4% for LDA and 2% for HSE06.", "The free path is searched twice, the second time harder, and the lower sound one is kept. ", "Our DFT code warns that the Berry phases' mesh is coarse, but 2×2×4 k-points changed 7 polarisations by 0.2% at most.", "Another quasi-random arrangement of the dopants changed 12 uniform barriers by 4% on average, and 19 meV per formula unit at most."], "starting_state": {"r²SCAN+rVV10": {"a_A": 3.112, "c_A": 4.984, "c_over_a": 1.601, "mean_u": 0.3817, "least_and_most_buckling_of_a_column_A": [0.53, 0.63], "volume_per_cation_site_A3": 20.91, "by_element": {"Al": {"coordination": 4.0, "bond_A": 1.888, "bader_charge_e": 2.5}, "Zn": {"coordination": 4.0, "bond_A": 2.02, "bader_charge_e": 1.09}, "V": {"coordination": 4.0, "bond_A": 1.823, "bader_charge_e": 2.02}, "N": {"coordination": 3.9, "bond_A": 1.89, "bader_charge_e": -2.43}}}, "gap_eV": {"r²SCAN+rVV10": 1.63, "HSE06": 2.66}}, "uniform_reversal": {"by the layered hexagonal structure": {"motion": "Each buckled layer flattens, and buckles the other way.", "barrier_meV_per_formula_unit": {"r²SCAN+rVV10": 213.8, "r²SCAN": 222.8, "PBEsol": 182.2, "LDA": 181.1, "HSE06": 212.9}, "polarisation_uC_per_cm2": {"r²SCAN+rVV10": 134.4, "r²SCAN": 134.1, "PBEsol": 133.3, "LDA": 135.4}, "steepest_slope_as_a_field_there_and_back_MV_per_cm": {"r²SCAN+rVV10": [29.6, 29.5], "r²SCAN": [30.3, 30.4], "PBEsol": [25.5, 25.5], "LDA": [26.0, 26.0]}, "reversed_state's_energy_meV_per_formula_unit": {"r²SCAN+rVV10": 1.3, "r²SCAN": 1.3, "PBEsol": 1.2, "LDA": 1.3}, "r²SCAN+rVV10": {"anions'_mean_travel_against_the_cations_A": 1.179, "effective_charge_of_an_anion_over_that_travel_e": -2.97, "images": {"charge_switched_uC_per_cm2": [0.0, 8.5, 21.1, 39.9, 66.7, 101.1, 134.9, 167.8, 202.0, 228.9, 247.7, 260.3, 268.7], "energy_meV_per_formula_unit": [0.0, 17.9, 65.5, 131.9, 191.9, 213.8, 209.1, 213.9, 192.3, 132.7, 66.6, 19.0, 1.3], "largest_force_left_eV_per_A": 0.08}}, "top": {"r²SCAN+rVV10": {"a_A": 3.271, "c_A": 4.262, "c_over_a": 1.303, "mean_u": 0.5274, "least_and_most_buckling_of_a_column_A": [-0.12, -0.1], "volume_per_cation_site_A3": 19.74, "by_element": {"Al": {"coordination": 4.3, "bond_A": 1.927, "bader_charge_e": 2.52}, "Zn": {"coordination": 4.3, "bond_A": 2.032, "bader_charge_e": 1.15}, "V": {"coordination": 4.1, "bond_A": 1.862, "bader_charge_e": 2.03}, "N": {"coordination": 4.3, "bond_A": 1.929, "bader_charge_e": -2.46}}}, "gap_eV": {"r²SCAN+rVV10": 0.8, "HSE06": 1.69}}}}, "lowest_free_path_found": {"search": "PET-MAD relaxed 10 paths, towards 1 reversed state. The one that was kept, by its r²SCAN+rVV10 top, began as the route by the layered hexagonal structure, taken by single columns. It has 19 high summits in PET-MAD, of which r²SCAN+rVV10 refined 1.", "barrier_meV_per_formula_unit": {"r²SCAN+rVV10": 90.7, "r²SCAN": 87.0, "PBEsol": 88.2, "LDA": 91.8, "HSE06": 87.1}, "r²SCAN+rVV10": {"barrier_eV_per_cell": 4.35, "barrier_over_the_lowest_uniform_one": 0.42, "columns_at_the_top": {"under a fifth of the way": 14, "on their way": 1, "over four fifths of the way": 9}}, "top": {"r²SCAN+rVV10": {"a_A": 3.122, "c_A": 5.051, "c_over_a": 1.618, "mean_u": 0.4758, "least_and_most_buckling_of_a_column_A": [-0.65, 0.64], "volume_per_cation_site_A3": 21.32, "by_element": {"Al": {"coordination": 3.9, "bond_A": 1.883, "bader_charge_e": 2.5}, "Zn": {"coordination": 3.9, "bond_A": 2.012, "bader_charge_e": 1.1}, "V": {"coordination": 4.0, "bond_A": 1.819, "bader_charge_e": 2.03}, "N": {"coordination": 3.9, "bond_A": 1.885, "bader_charge_e": -2.43}}}, "gap_eV": {"r²SCAN+rVV10": 1.53, "HSE06": 2.54}}}, "changes": {"from": "AlN, stress-free", "the barrier to uniform reversal by the layered hexagonal structure, in meV per formula unit": {"r²SCAN+rVV10": -12.4, "r²SCAN": -12.0, "PBEsol": -12.3, "LDA": -13.0, "HSE06": -10.7, "methods_agree_on_the_sign": "yes"}, "the barrier on the lowest free path found, in meV per formula unit": {"r²SCAN+rVV10": -4.3, "r²SCAN": -4.4, "PBEsol": -4.3, "LDA": -4.2, "HSE06": -4.9, "methods_agree_on_the_sign": "yes"}, "the polarisation that reverses by the layered hexagonal structure, in μC/cm²": {"r²SCAN+rVV10": -0.6, "r²SCAN": -0.6, "PBEsol": -0.5, "LDA": -0.6, "methods_agree_on_the_sign": "yes"}}, "r²SCAN+rVV10_structure_at_the_top_by_the_layered_hexagonal_structure": {"cell_A": [[9.812, 0.0, 0.0], [0.0, 11.33, 0.0], [0.0, 0.0, 8.524]], "fractional_positions": {"Al": "0.0007 0.0000 0.9646; 0.1678 0.2496 0.9641; 0.0001 0.1673 0.2123; 0.1666 0.4159 0.2123; 0.0001 0.0010 0.4628; 0.1659 0.2511 0.4632; 0.0003 0.1672 0.7150; 0.1655 0.4158 0.7148; 0.9991 0.4994 0.9646; 0.1668 0.7513 0.9649; 0.0021 0.6646 0.2136; 0.1667 0.9172 0.2158; 0.0003 0.4992 0.4624; 0.1657 0.7503 0.4623; 0.0021 0.6653 0.7133; 0.1674 0.9176 0.7110; 0.3333 0.0002 0.9692; 0.4994 0.2505 0.9611; 0.3337 0.1668 0.2170; 0.4960 0.4150 0.2190; 0.5011 0.2501 0.4660; 0.3328 0.1643 0.7097; 0.3348 0.4997 0.9605; 0.4992 0.7511 0.9554; 0.3307 0.6638 0.2147; 0.5004 0.9189 0.2186; 0.3325 0.4993 0.4663; 0.5003 0.7493 0.4728; 0.3307 0.6670 0.7121; 0.4984 0.9196 0.7074; 0.6661 0.9988 0.9650; 0.8325 0.2498 0.9645; 0.6660 0.1670 0.2120; 0.8353 0.4158 0.2154; 0.6681 0.0004 0.4620; 0.8331 0.2486 0.4627; 0.6671 0.1655 0.7151; 0.8359 0.4157 0.7113; 0.6649 0.4981 0.9484; 0.8350 0.7509 0.9562; 0.8335 0.9195 0.2145; 0.6667 0.4997 0.4790; 0.8353 0.7513 0.4722; 0.6683 0.6688 0.7100; 0.8341 0.9192 0.7124", "Zn": "0.3317 0.0010 0.4584; 0.4964 0.4139 0.7079", "V": "0.6673 0.6653 0.2171", "N": "0.9992 0.0010 0.2265; 0.1650 0.2505 0.2266; 0.9993 0.1670 0.4777; 0.1647 0.4174 0.4778; 0.9991 0.0008 0.7285; 0.1660 0.2498 0.7283; 0.9992 0.1670 0.9772; 0.1661 0.4173 0.9770; 0.9999 0.4998 0.2264; 0.1661 0.7490 0.2264; 0.9989 0.6657 0.4758; 0.1573 0.9122 0.4769; 0.9989 0.4999 0.7283; 0.1660 0.7497 0.7284; 0.9983 0.6669 0.9789; 0.1638 0.9154 0.9786; 0.3334 0.9989 0.2121; 0.5017 0.2484 0.2278; 0.3325 0.1756 0.4756; 0.5025 0.4189 0.4595; 0.3334 0.9984 0.7403; 0.5006 0.2414 0.7275; 0.3332 0.1689 0.9799; 0.5028 0.4187 0.9916; 0.3298 0.5002 0.2286; 0.5052 0.7444 0.2293; 0.3339 0.6680 0.4745; 0.5089 0.9115 0.4727; 0.3249 0.5047 0.7265; 0.5009 0.7494 0.7246; 0.3354 0.6681 0.9801; 0.5029 0.9129 0.9822; 0.6680 0.0006 0.2265; 0.8329 0.2504 0.2269; 0.6684 0.1658 0.4778; 0.8327 0.4164 0.4733; 0.6675 0.9984 0.7282; 0.8335 0.2511 0.7279; 0.6675 0.1656 0.9770; 0.8303 0.4177 0.9812; 0.6692 0.5082 0.2310; 0.8300 0.7477 0.2293; 0.6686 0.6675 0.4754; 0.8340 0.9162 0.4748; 0.6757 0.5057 0.7230; 0.8343 0.7511 0.7249; 0.6675 0.6668 0.9805; 0.8337 0.9146 0.9799"}}, "run_times": ["one route's r²SCAN+rVV10 relaxations and elastic bands in our DFT code, with starts and steps from PET-MAD (96 atoms): 1,586 s on 8 vCPUs (Intel Xeon).", "a search for paths with PET-MAD, and its r²SCAN+rVV10 saddles in our DFT code, 2 runs (96 atoms): 2,432 to 5,630 s each on 16 vCPUs (Intel Xeon).", "r²SCAN+rVV10 single points in our DFT code, with a search for lower electronic states and Bader charges (96 atoms): 750 s on 8 vCPUs (Intel Xeon).", "the phases, bands and saddle relaxed again in r²SCAN, in our DFT code, with steps from PET-MAD (96 atoms): 735 s on 8 vCPUs (Intel Xeon).", "r²SCAN single points in our DFT code, with a search for lower electronic states (96 atoms): 363 s on 8 vCPUs (Intel Xeon).", "the phases, bands and saddle relaxed again in PBEsol, in our DFT code, with steps from PET-MAD (96 atoms): 787 s on 8 vCPUs (Intel Xeon).", "PBEsol single points in our DFT code, with a search for lower electronic states (96 atoms): 413 s on 8 vCPUs (Intel Xeon).", "the phases, bands and saddle relaxed again in LDA, in our DFT code, with steps from PET-MAD (96 atoms): 232 s on 8 vCPUs (AMD EPYC).", "LDA single points in our DFT code, with a search for lower electronic states (96 atoms): 627 s on 8 vCPUs (Intel Xeon).", "HSE06 single points in our DFT code, with a search for lower electronic states (96 atoms): 2,837 s on 16 vCPUs (Intel Xeon).", "r²SCAN+rVV10 single points in our DFT code, with a search for lower electronic states and Berry phases (96 atoms): 407 s on 8 vCPUs (Intel Xeon).", "r²SCAN single points in our DFT code, with a search for lower electronic states and Berry phases (96 atoms): 556 s on 8 vCPUs (Intel Xeon).", "PBEsol single points in our DFT code, with a search for lower electronic states and Berry phases (96 atoms): 313 s on 8 vCPUs (Intel Xeon).", "LDA single points in our DFT code, with a search for lower electronic states and Berry phases (96 atoms): 113 s on 8 vCPUs (Intel Xeon)."]}